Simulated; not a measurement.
{"formula": "ScHfCu", "space_group": "P4/nmm", "property": "relaxed structure and formation energy", "method": {"name": "r²SCAN", "program": "dft", "known_error": "On alloys and other crystals with few anions or none in our tests, it missed measured formation enthalpies by 0.05 eV per atom and volumes by 1.5% on average. Its competing phases and elements may have used any of our builds. Put on one zero, their energies agreed within 0.13 meV per atom in nine of ten, but about one magnetic run in fifty ended in another state."}, "notes": ["A learned potential took the relaxation's first steps, and DFT finished it. No distortion of lower symmetry was looked for, except any that an order of spins or orbitals brings, so the crystal may be unstable against one.", "The values with spin–orbit coupling rest on a further run, with no atom moved and the spins started along c. All the others leave it out.", "The hull is built from a list of measured and predicted phases of these elements, in the same method. Most of those were relaxed by a learned potential and then loosely by DFT, which in a few left the potential's cell as it was.", "In our tests the cohesive energies of 22 transition metals missed by 0.4 eV per atom on average, and a compound carries its elements' errors in proportion.", "The states at the Fermi level are averaged over about 0.1 eV.", "The formation energy is relative to hcp Sc (ferromagnetic in r²SCAN, unlike the real metal; the moments lower that metal by about 40 meV per Sc atom), hcp Hf and fcc Cu.", "Our list of phases has no other structure of this formula, so none was compared.", "r²SCAN can give a metal moments that are too large, or that the real one lacks, and can choose the wrong order."], "caution": "Some of these results are doubtful; see the notes after them.", "values": {"formation_energy_eV_per_atom": -0.128, "energy_above_hull_meV_per_atom": 52, "cohesive_energy_eV_per_atom": 4.89, "band_gap_eV": 0.0, "states_at_fermi_level_per_eV_per_atom": 0.77, "unenhanced_sommerfeld_coefficient_mJ_per_K2_per_mol_of_atoms": 1.81, "density_g_per_cm3": 8.34, "volume_Å3_per_atom": 19.05, "magnetic_order": "ferromagnetic", "kind_of_order_is_decided_in_this_method": false, "net_moment_μB_per_formula_unit": 0.82, "formation_energy_with_spin_orbit_eV_per_atom": -0.129, "band_gap_with_spin_orbit_eV": 0.0, "states_at_fermi_level_with_spin_orbit_per_eV_per_atom": 0.76, "dimensions_of_bonding": 3, "is_polar": false, "nearest_neighbours_Å": {"Hf–Cu": 2.82, "Sc–Cu": 2.82}, "neighbours": {"Sc": "4 Cu at 2.82 Å, 8 Sc (4 at 3.19 and 4 at 3.27 Å) and 1 Hf at 3.39 Å", "Hf": "4 Cu at 2.82 Å, 8 Hf (4 at 3.08 and 4 at 3.19 Å) and 1 Sc at 3.39 Å", "Cu": "4 Sc at 2.82 Å, 4 Hf at 2.82 Å and 4 Cu at 3.19 Å [distorted cuboctahedron]"}, "lowest_mixture_of_other_formulas": [{"formula": "ScCu", "space_group": "Pm-3m", "share_of_atoms": 0.667, "formation_energy_eV_per_atom": -0.27, "structure_is_from": "the Materials Project"}, {"formula": "Hf", "share_of_atoms": 0.333}], "energy_above_that_mixture_meV_per_atom": 52}, "structure": {"origin_choice": 2, "cell": {"a": 3.187, "c": 11.257}, "sites": [["Sc", "2c", 0.25, 0.25, 0.105], ["Hf", "2c", 0.25, 0.25, 0.4066], ["Cu", "2c", 0.25, 0.25, 0.7443]], "relaxed_in": "r²SCAN", "before_relaxation": {"source": "a calculated one from the Open Quantum Materials Database", "space_group": "P4/nmm", "origin_choice": 2, "cell": {"a": 3.187, "c": 11.34}, "sites": [["Sc", "2c", 0.25, 0.25, 0.1049], ["Hf", "2c", 0.25, 0.25, 0.4083], ["Cu", "2c", 0.25, 0.25, 0.7433]]}}, "notes_on_the_results": {"notes": ["The magnetic order is undecided, since the lowest states are too close to rank with confidence."]}, "run_times": {"relaxation_and_ground_state": ["The learned potential PET-MAD, first guess at the structure, which DFT may not use (6 atoms): 20 s on 4 vCPUs (AMD EPYC).", "r²SCAN single point, 7 runs: from 9 s (6 atoms, 392 k-points, light settings) to 37 s (6 atoms, 1,024 k-points, spin-polarised) on 4 vCPUs (Intel Xeon), summing to 2.5 min.", "r²SCAN single point, 3 runs (spin-polarised): from 26 s (12 atoms, 216 k-points, light settings) to 45 s (24 atoms, 108 k-points, light settings) on 16 vCPUs (AMD EPYC), summing to 1.8 min.", "r²SCAN relaxation, 5 runs (spin-polarised): from 12 s (6 atoms, 324 k-points, 6 steps) to 4.9 min (24 atoms, 256 k-points, 4 steps) on 16 vCPUs (AMD EPYC), summing to 8.9 min.", "r²SCAN single point, 2 runs (spin-polarised, light settings): 77 s (12 atoms, 196 k-points) and 88 s (6 atoms, 392 k-points) on 4 vCPUs (Intel Xeon).", "r²SCAN single point (12 atoms, 196 k-points, spin-polarised, light settings): 29 s on 16 vCPUs (AMD EPYC).", "r²SCAN single point with band energies (6 atoms, 1,024 k-points, bands at 196 k-points, spin-polarised): 22 s on 16 vCPUs (AMD EPYC).", "r²SCAN single point with density of states (6 atoms, 243 k-points, 1,944-point k-mesh for the density of states, spin-polarised): 9 s on 16 vCPUs (AMD EPYC).", "r²SCAN+SOC single point with density of states (6 atoms, 243 k-points, 1,944-point k-mesh for the density of states): 19 s on 16 vCPUs (AMD EPYC).", "Together these used 3.6 vCPU-hours."]}}